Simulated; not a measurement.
{"material": "P6₃/mmc V₂AlC(0001) on Im-3m Fe(110)", "family": "joints between two conductors", "design": {"substrate": "Fe", "film": "V2AlC", "fit": 1}, "method": "One abrupt interface between two stoichiometric slabs in vacuum, at 0 K, with the film strained to the substrate. Indices are on the axes of each space group's standard setting. Each crystal was relaxed beforehand in r²SCAN+rVV10 in VASP. The learned potential PET-MAD ranked its faces and endings, and with D3 chose the arrangement, and but for magnetic metals and some other magnets set the film's thinning and inner displacements and each slab's far face, which DFT holds as they are. r²SCAN+rVV10 in our DFT code (PAW, 480 eV, dipole correction) relaxed up to 6 Å on each side of the interface, and the same atoms of each slab alone, for up to three pairs of endings. The values are those of the pair with the highest work of separation less the cost of its two cuts, which is the potential's less what the bare slabs gain in DFT.", "check_against_measurements": {"summary": "The works were compared with published values for 30 pairs. The 6 pairs of solid elements, whose values rest on estimated surface energies, were 0.27 J/m² off (root mean square), but the 24 of a metal on a carbide, nitride or boride, mostly measured as liquid drops and then raised by 28% (the median by which the solid metals' calculated surface energies exceed their liquids' measured surface tensions), were 1.3 J/m² too high on average, and their differences hardly beat predicting none (1.15 against 1.26 J/m²). The work functions of 41 faces, nearly all of elements, were 0.31 eV off, and 0.11 eV too low on average. Works between other compounds, and the distance, are unchecked. About a fifth of the library was added after this comparison: most of its magnets, ordered alloys and semimetals, every crystal of over 24 atoms, and those with Pr, Nd or a noble gas.", "properties": {"work of separation": {"bar": "missed, with an error in a change of 1.18 J/m², against a bar of 0.45 and 1.44 for predicting no change", "least_change_taken_as_resolved": "1.45 J/m²"}, "contact potential": {"bar": "missed, with an error in a change of 0.41 eV, against a bar of 0.30 and 0.82 for predicting no change", "least_change_taken_as_resolved": "0.45 eV"}}}, "warnings": ["Nothing tests how far the two crystals would react in time, or whether this interface could be grown. Other faces, endings or oxygen contents can give very different values."], "substrate": {"formula": "Fe", "space_group": "Im-3m", "lattice_lengths_A": [2.855, 2.855, 2.855], "face": "(110)", "cells_in_the_ending": 1, "outer_planes_before_relaxing": "Fe, Fe at 2.0 Å", "bare_work_function_eV": 5.02}, "film": {"formula": "V2AlC", "space_group": "P6_3/mmc", "lattice_lengths_A": [2.88, 2.88, 13.097], "face": "(0001)", "cells_in_the_ending": 1, "outer_planes_before_relaxing": "V, C at 1.1 Å, V at 2.3 Å", "on_the_relaxed_bare_face": "each element's outermost atom lies at a depth of 0.0 Å for V, 1.1 Å for C and 4.4 Å for Al", "note": "The lattice lengths are the unstrained crystal's, and the bare levels the strained film's.", "bare_work_function_eV": 4.98}, "fit": "5 cells of V₂AlC(0001) on 6 of Fe(110), with [1-100] along [1-1-1], in 34.6 Å² and 76 atoms; the film is strained by −0.9% and −2.9% in the plane and +1.1% along its normal", "values": {"work_of_separation_J_per_m2": 5.41, "shortest_distance_across_A": 2.34, "contact_potential_eV": -0.04}, "standard_errors": {}, "definitions": {"work_of_separation_J_per_m2": "The energy to part the interface into two relaxed slabs, with the film still strained.", "shortest_distance_across_A": "The shortest distance between an atom of the substrate and one of the film.", "contact_potential_eV": "The film's work function less the substrate's, on the bare faces that join."}, "search": ["the learned potential PET-MAD, with D3's dispersion, relaxed 32 placings of 2 pairs of endings, and has a work of separation of 6.91 J/m² for this one", "V₂AlC ends, before relaxing and in one cell of its face, in V, C at 1.1 Å, V at 2.3 Å", "the potential has no spin, and was given Cr in place of Fe", "in the search, ferromagnetic Fe kept its bulk's structure throughout"], "other_endings": [], "bonding": "shortest distance across 2.34 Å (V–Fe, the film's atom first); contacts within 1.17 times their covalent radii and 0.7 Å of both atoms' shortest: V–Fe 40.5 per nm² at 2.34–3.00 Å", "structure": {"cell_A": [[4.945, 0.0, 0.0], [-2.472, 6.993, 0.0], [0.0, 0.0, 38.4]], "symbols": "Fe Fe Fe Fe Fe Fe Fe Fe Fe Fe Fe Fe Fe Fe Fe Fe Fe Fe Fe Fe Fe Fe Fe Fe Fe Fe Fe Fe Fe Fe Fe Fe Fe Fe Fe Fe Al V C V Al V C V Al V C V Al V C V Al V C V Al V C V Al V C V Al V C V Al V C V Al V C V", "substrate_atoms": 36, "positions_from_the_learned_potential_A": [[0.82, 1.17, 7.5], [0.0, 0.0, 9.52], [0.82, 1.17, 11.54], [0.0, 0.0, 13.56], [0.82, 1.17, 15.58], [0.0, 0.0, 17.6], [-0.0, 3.5, 7.5], [-0.82, 2.33, 9.52], [-0.0, 3.5, 11.54], [-0.82, 2.33, 13.56], [-0.0, 3.5, 15.58], [-0.82, 2.33, 17.6], [-0.82, 5.83, 7.5], [-1.65, 4.66, 9.52], [-0.82, 5.83, 11.54], [-1.65, 4.66, 13.56], [-0.82, 5.83, 15.58], [-1.65, 4.66, 17.6], [3.3, 1.17, 7.5], [2.47, -0.0, 9.52], [3.3, 1.17, 11.54], [2.47, -0.0, 13.56], [3.3, 1.17, 15.58], [2.47, -0.0, 17.6], [2.47, 3.5, 7.5], [1.65, 2.33, 9.52], [2.47, 3.5, 11.54], [1.65, 2.33, 13.56], [2.47, 3.5, 15.58], [1.65, 2.33, 17.6], [1.65, 5.83, 7.5], [0.82, 4.66, 9.52], [1.65, 5.83, 11.54], [0.82, 4.66, 13.56], [1.65, 5.83, 15.58], [0.82, 4.66, 17.6], [-1.59, 6.28, 30.9], [0.04, 0.69, 28.69], [1.69, 6.28, 27.55], [-1.61, 6.28, 26.39], [0.02, 0.69, 24.23], [-1.62, 6.29, 22.07], [1.69, 6.3, 20.92], [0.08, 0.75, 19.78], [0.88, 2.09, 30.9], [0.04, 3.48, 28.69], [4.16, 2.08, 27.55], [0.86, 2.08, 26.39], [0.02, 3.48, 24.23], [0.87, 2.09, 22.08], [4.17, 2.09, 20.96], [0.04, 3.49, 19.75], [3.35, 0.69, 30.9], [2.52, 2.08, 28.69], [1.69, 0.69, 27.55], [3.33, 0.69, 26.39], [2.5, 2.08, 24.23], [3.34, 0.68, 22.07], [1.71, 0.67, 20.93], [2.55, 2.07, 19.8], [0.88, 4.88, 30.9], [0.04, 6.28, 28.69], [-0.79, 4.88, 27.55], [0.86, 4.88, 26.39], [0.02, 6.28, 24.23], [0.85, 4.88, 22.07], [-0.82, 4.87, 20.93], [0.03, 6.22, 19.77], [3.35, 3.48, 30.9], [2.52, 4.88, 28.69], [1.69, 3.48, 27.55], [3.33, 3.48, 26.39], [2.5, 4.88, 24.23], [3.33, 3.49, 22.08], [1.69, 3.47, 20.92], [2.46, 4.9, 19.79]], "relaxed_positions_A": [[0.82, 1.17, 7.5], [0.0, 0.0, 9.52], [0.82, 1.17, 11.54], [-0.0, 0.0, 13.55], [0.81, 1.17, 15.56], [-0.02, -0.08, 17.57], [0.0, 3.5, 7.5], [-0.82, 2.33, 9.52], [0.0, 3.5, 11.54], [-0.83, 2.34, 13.55], [0.0, 3.51, 15.58], [-0.88, 2.31, 17.61], [-0.82, 5.83, 7.5], [-1.65, 4.66, 9.52], [-0.82, 5.83, 11.54], [-1.64, 4.66, 13.56], [-0.82, 5.84, 15.55], [-1.55, 4.65, 17.6], [3.3, 1.17, 7.5], [2.47, 0.0, 9.52], [3.3, 1.17, 11.54], [2.47, 0.01, 13.55], [3.29, 1.18, 15.56], [2.45, 0.11, 17.58], [2.47, 3.5, 7.5], [1.65, 2.33, 9.52], [2.47, 3.5, 11.54], [1.64, 2.34, 13.56], [2.47, 3.51, 15.57], [1.55, 2.38, 17.62], [1.65, 5.83, 7.5], [0.82, 4.66, 9.52], [1.65, 5.83, 11.54], [0.83, 4.66, 13.55], [1.65, 5.83, 15.55], [0.88, 4.73, 17.62], [-1.59, 6.27, 30.9], [0.05, 0.67, 28.69], [1.69, 6.27, 27.55], [-1.61, 6.27, 26.4], [0.03, 0.67, 24.24], [-1.61, 6.27, 22.06], [1.7, 6.29, 20.9], [0.09, 0.73, 19.77], [0.88, 2.07, 30.9], [0.05, 3.47, 28.69], [4.16, 2.07, 27.55], [0.86, 2.07, 26.4], [0.03, 3.47, 24.24], [0.88, 2.08, 22.07], [4.18, 2.08, 20.95], [0.06, 3.47, 19.76], [3.36, 0.68, 30.9], [2.52, 2.07, 28.69], [1.69, 0.67, 27.55], [3.34, 0.67, 26.4], [2.5, 2.07, 24.24], [3.35, 0.67, 22.07], [1.71, 0.66, 20.92], [2.56, 2.05, 19.78], [0.88, 4.87, 30.9], [0.05, 6.27, 28.69], [-0.78, 4.87, 27.55], [0.86, 4.87, 26.4], [0.03, 6.27, 24.24], [0.87, 4.87, 22.07], [-0.79, 4.86, 20.92], [0.05, 6.22, 19.77], [3.36, 3.47, 30.9], [2.52, 4.87, 28.69], [1.69, 3.47, 27.55], [3.34, 3.47, 26.4], [2.5, 4.87, 24.24], [3.34, 3.48, 22.07], [1.7, 3.46, 20.92], [2.49, 4.88, 19.77]], "largest_force_eV_per_A": 0.052}, "run_times": ["structure search with the learned potential PET-MAD and D3 (76 atoms): 85 s on 16 vCPUs (AMD EPYC).", "r²SCAN+rVV10 relaxation of a slab in our DFT code, 3 runs (36 to 76 atoms): 30 to 1,097 s each on 16 vCPUs (AMD EPYC, Intel Xeon).", "r²SCAN+rVV10 single point of a slab in our DFT code (76 atoms): 3,865 s on 16 vCPUs (Intel Xeon).", "r²SCAN+rVV10 single point of a slab in our DFT code, 2 runs (36 to 40 atoms): 48 to 116 s each on 16 vCPUs (AMD EPYC, Intel Xeon)."]}